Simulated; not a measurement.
{"material": "amorphous Al₃₃Si₃₁Hf₂₄Mg₁₂ oxide", "nominal_atomic_percent": {"Al": 12.15, "Hf": 8.84, "Mg": 4.42, "O": 63.17, "Si": 11.42}, "how_its_cells_were_made": "The learned potential PET-MAD-S 1.6 cooled 6 melts of about 99 atoms (starting temperature 4100 to 4400 K) at 91 to 96 K/ps, with its pressure corrected to DFT's, to 45% of their starting temperature, and then to 300 K in a few ps. VASP, in r²SCAN+rVV10 without spin, then relaxed each glass's atoms and volume at 0 K. Springs kept the hot anions from pairing. So fast a quench leaves more disorder than a real glass has, and the composition may really crystallise or unmix.", "cell": "Number 1 of 6. One cell's values scatter about the glass's.", "atoms_in_the_cell": {"Al": 12, "Hf": 9, "Mg": 4, "O": 62, "Si": 11}, "structure": {"method": "A learned potential's quench, last relaxed in r²SCAN+rVV10 by our DFT code.", "cubic_cell_side_angstrom": 10.676, "positions_angstrom": {"Al": [[8.48, 3.44, 2.29], [4.26, 1.63, 9.12], [1.29, 2.09, 8.75], [2.49, 6.06, 4.9], [9.42, 0.44, 2.74], [6.2, 8.89, 6.63], [10.13, 7.23, 10.52], [5.1, 6.35, 6.68], [0.17, 4.1, 0.53], [5.16, 7.84, 0.53], [9.19, 2.62, 5.04], [7.68, 2.84, 10.44]], "Hf": [[1.59, 0.95, 1.22], [1.1, 9.4, 4.34], [7.16, 3.49, 7.43], [7.45, 5.57, 4.84], [5.51, 2.04, 1.81], [5.09, 5.02, 9.86], [3.74, 2.53, 6.23], [2.35, 6.57, 1.5], [3.62, 9.64, 2.24]], "Mg": [[8.93, 10.22, 5.7], [3.08, 3.39, 0.68], [5.3, 7.56, 3.9], [7.12, 5.82, 1.86]], "O": [[8.34, 9.76, 2.57], [6.37, 5.11, 6.61], [3.95, 6.74, 5.42], [4.52, 5.87, 8.25], [10.62, 1.05, 8.59], [5.72, 5.52, 3.45], [6.92, 3.58, 1.41], [5.57, 9.54, 0.85], [9.93, 7.91, 3.58], [4.28, 3.54, 2.28], [9.1, 6.27, 5.61], [0.53, 3.57, 9.45], [2.53, 1.76, 9.93], [2.03, 0.08, 3.04], [4.58, 3.68, 4.84], [0.72, 5.53, 1.41], [4.91, 9.58, 3.83], [2.41, 9.87, 0.4], [5.05, 2.75, 7.69], [6.11, 6.41, 0.26], [4.54, 9.16, 7.04], [10.25, 0.06, 4.26], [1.06, 6.99, 5.03], [9.24, 3.31, 0.68], [8.94, 2.1, 3.32], [4.55, 1.0, 5.34], [6.94, 1.25, 0.52], [9.0, 7.45, 1.18], [9.54, 8.1, 9.15], [7.71, 9.71, 10.1], [10.0, 5.57, 9.92], [1.22, 7.67, 10.56], [1.31, 2.93, 1.31], [1.74, 2.73, 7.16], [2.24, 9.84, 5.86], [10.2, 8.75, 5.9], [6.27, 1.17, 3.41], [0.6, 5.16, 7.41], [3.03, 5.49, 3.28], [7.34, 7.38, 3.18], [3.31, 0.82, 7.67], [10.65, 3.48, 5.29], [2.08, 8.27, 2.83], [10.42, 0.51, 1.34], [8.42, 4.93, 3.13], [9.02, 4.1, 7.85], [8.04, 1.9, 8.86], [3.89, 0.95, 1.6], [2.38, 4.48, 5.66], [7.77, 3.58, 5.4], [3.72, 7.84, 10.24], [6.89, 4.1, 9.4], [4.73, 2.94, 10.36], [3.39, 5.28, 0.35], [8.69, 10.19, 7.76], [6.82, 10.2, 5.54], [4.35, 7.64, 2.08], [2.27, 9.2, 8.45], [6.29, 7.39, 5.68], [8.97, 1.51, 6.42], [5.37, 0.31, 9.35], [7.05, 8.29, 8.01]], "Si": [[5.67, 0.18, 4.54], [10.16, 7.35, 5.14], [3.13, 9.91, 7.22], [1.03, 4.0, 6.35], [4.4, 4.57, 3.51], [2.38, 8.68, 9.96], [6.39, 10.53, 10.49], [9.14, 1.06, 8.01], [10.28, 4.69, 8.61], [8.63, 8.18, 2.58], [8.28, 8.96, 8.78]]}}, "density": {"method": "The volume that VASP's r²SCAN+rVV10 gave after the learned potential's quench.", "known_error": "It was 4% from the measured density (root mean square) in 45 oxide glasses and dense films.", "g_per_cm3": 4.54}, "thermal_conductivity": {"method": "Calculated by the harmonic theory of Allen and Feldman, in r²SCAN+rVV10 without spin, by our plane-wave PAW DFT code. That relaxed the cell's atoms again at its volume, to 0.003 eV/Å, and found its force constants by perturbation theory, at 500 eV and Γ. They were interpolated to 4×4×4 wavevectors, with the long-ranged forces of the Born charges. A mode's diffusivity sums its couplings to the others by the heat flux, and we gave that sum's delta function a Gaussian's standard deviation of 1.4 meV, which is four spacings of the lower half of the modes. The modes have Bose–Einstein statistics, and the structure is frozen at every temperature. Anharmonicity, the long free paths of sound waves, any electrons' heat and a film's interfaces are left out.", "known_error": "It usually reads low, and it failed its check on films. For about 55 bulk oxide glasses at room temperature, it gave a median 0.8 of the measured value, and 0.65 to 1.1 for eight in ten. About a quarter of those were measured as diffusivities, which we multiplied by our own heat capacities. For 19 oxide and nitride films the median was 0.8 too, but that range was 0.5 to 1.6, and it predicted the changes between one laboratory's films no better than assuming none. In–Zn and In–Ga–Zn oxides read 0.45 to 0.75, and no oxide of Hf or Zr could be checked. Other temperatures are nearly unchecked, and the cold values can be much lower still, as Si₃N₄'s was at 100 K.", "at_300_k_w_per_m_k": 0.806, "along_x_y_and_z_at_300_k_w_per_m_k": [0.8, 0.826, 0.791], "by_temperature_w_per_m_k": {"100 K": 0.358, "150 K": 0.523, "200 K": 0.647, "250 K": 0.738, "300 K": 0.806, "400 K": 0.894, "500 K": 0.947, "600 K": 0.98}}, "dielectric_response": {"method": "Perturbation theory in r²SCAN+rVV10 by our DFT code, on a shifted 2×2×2 mesh, with the ions' part from the harmonic modes at Γ. One soft mode can dominate that part in a cell.", "known_error": "These weren't themselves checked against measurements. In 356 oxide cells both constants were a median 2% above those of a method in VASP, whose static constant erred by about 25% against measured oxides. That one was 1.6 to 1.8 times too high for five of nine films with much La or Zr, and only 0.4 to 0.6 of the four highest measured constants, those of Nb₂O₅, SrTa₂O₆, LaLuO₃ and a bismuth borate.", "electronic_dielectric_constant": 2.96, "static_dielectric_constant": 9.79, "mean_born_charges_e": {"Al": 2.83, "Hf": 4.49, "Mg": 2.06, "O": -1.92, "Si": 3.32}}, "run_times": ["r²SCAN+rVV10 relaxation, perturbation theory with a field and Allen–Feldman sums in our DFT code (98 atoms): 409 s on 16 vCPUs (AMD EPYC)."]}